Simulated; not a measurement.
{"formula": "MgFe2Rh3", "space_group": "P4/mmm", "property": "plasma frequency and Fermi velocity", "method": {"name": "r²SCAN", "program": "The DFT code and BoltzTraP2 26.3.1", "known_error": "In our tests on 28 metals, its plasma frequencies missed the measured ones by 13% in the median and were mostly too high, most of all in the magnets Fe and FeSn, at 1.7 and 2.6 times the measured."}, "notes": ["BoltzTraP2 interpolated the bands from 216 irreducible k-points. The sums over the Fermi surface are at 300 K, without spin–orbit coupling. The plasma frequency is Drude's, unscreened. All electrons are taken to have one mean free path λ, which isn't calculated. Correlations that make electrons heavier are left out.", "These are the figures of the magnetic order that is given, and can change much with that order.", "The remaining notes are on the crystal's structure and ground state.", "r²SCAN can give a metal moments that are too large, or that the real one lacks, and can choose the wrong order."], "caution": "The crystal's structure or ground state is in some doubt; see the notes after the results.", "values": {"plasma_frequency_eV": 4.59, "rms_fermi_velocity_1e5_m_per_s": 9.63, "resistivity_times_mean_free_path_1e-16_ohm_m2": 23.2, "lowest_plasma_frequency_eV": 3.68, "highest_plasma_frequency_eV": 4.98, "resistivity_times_mean_free_path_along_best_axis_1e-16_ohm_m2": 19.4, "resistivity_times_mean_free_path_along_worst_axis_1e-16_ohm_m2": 38.4, "spin_polarisation_of_current_percent": 70}, "structure": {"cell": {"a": 3.021, "c": 9.136}, "sites": [["Mg", "1a", 0, 0, 0], ["Fe", "2g", 0, 0, 0.3339], ["Rh", "1d", 0.5, 0.5, 0.5], ["Rh", "2h", 0.5, 0.5, 0.1824]], "relaxed_in": "r²SCAN", "starting_structure": "a calculated one from the Alexandria database"}, "ground_state": {"method": "r²SCAN", "program": "dft", "energy_above_hull_meV_per_atom": 0, "magnetic_order": "ferromagnetic"}, "notes_on_the_results": {"notes": ["The plasma frequency is 4.98 eV in the ab plane and 3.68 along c, with a root mean square of 4.59.", "The resistivity times λ is 19.4 × 10⁻¹⁶ Ω m² in the ab plane and 38.4 along c, with a harmonic mean of 23.2.", "The mean plasma frequency is 4.23 eV for the majority spin and 1.79 eV for the minority spin, which add in squares. In these sums the two spins have 0.08 and 0.04 states per eV and atom, with root-mean-square velocities of 10.6 and 6.81 × 10⁵ m/s. With one relaxation time, the current's spin polarisation is 70%, in favour of the majority spin.", "The remaining notes are on the crystal's structure and ground state.", "The ground state leaves out spin–orbit coupling, which is strong on Rh, and can change or remove the moments, and with them the order and any gap."]}, "run_times": {"this_property": ["r²SCAN single point with band energies (6 atoms, 1,024 k-points, bands at 98 k-points, spin-polarised): 30 s on 4 vCPUs (AMD EPYC).", "r²SCAN single point with band energies, 2 runs (6 atoms, 1,024 k-points, spin-polarised): 13 s (bands at 216 k-points) and 16 s (bands at 320 k-points) on 16 vCPUs (AMD EPYC).", "BoltzTraP2, band interpolation and Boltzmann transport, 2 runs (6 atoms, 13 bands): 21 s (98 irreducible k-points) and 30 s (216 irreducible k-points) on 4 vCPUs (AMD EPYC).", "Together these used 13 vCPU-minutes."]}}